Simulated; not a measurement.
{"formula": "Sc4Bi3Te", "space_group": "Cmmm", "property": "Raman spectrum", "method": {"name": "harmonic modes at Γ, from force constants by displacements in r²SCAN+rVV10", "program": "The DFT code, with our own scripts for the modes and their symmetries", "known_error": "In our tests on 8 metals, half of 23 measured Raman lines were met within 2.1%, but three were 13 to 15% off."}, "notes": ["Only a few kinds of bond are examined in naming a mode's motion, so it may also stretch others.", "The lines' areas aren't calculated.", "The k-points can move a metal's low modes far: in our tests a denser mesh raised one by half in one metal, and made a large imaginary one real in another.", "The vibrations are calculated without spin–orbit coupling, which can shift them with such heavy atoms."], "caution": "Some of these results are doubtful; see the notes after them.", "structure": {"cell": {"a": 8.417, "b": 11.905, "c": 4.209}, "sites": [["Sc", "4g", 0.2523, 0, 0], ["Sc", "4j", 0, 0.2509, 0.5], ["Bi", "2c", 0.5, 0, 0.5], ["Bi", "4e", 0.25, 0.25, 0], ["Te", "2d", 0, 0, 0.5]], "relaxed_in": "r²SCAN+rVV10", "starting_structure": "a calculated one from the Alexandria database"}, "values": {"lines_allowed_by_symmetry": 6, "strongest_line_cm-1": null, "strongest_line_percent_of_area": null, "strongest_line_efficiency_1e-9_per_cm_per_sr": null, "total_efficiency_1e-9_per_cm_per_sr": null, "lines": [{"frequency_cm-1": 158, "symmetry": "Ag", "kinetic_energy_and_motion": "Sc 100%"}, {"frequency_cm-1": 158, "symmetry": "B2g", "kinetic_energy_and_motion": "Sc 100%"}, {"frequency_cm-1": 163, "symmetry": "B3g", "kinetic_energy_and_motion": "Sc 100%; stretches Sc–Bi"}, {"frequency_cm-1": 165, "symmetry": "B1g", "kinetic_energy_and_motion": "Sc 100%; stretches Sc–Bi"}, {"frequency_cm-1": 215, "symmetry": "Ag", "kinetic_energy_and_motion": "Sc 100%"}, {"frequency_cm-1": 227, "symmetry": "B1g", "kinetic_energy_and_motion": "Sc 100%; stretches Sc–Bi"}], "optical_modes_by_where_symmetry_allows_them": {"Raman": "2Ag + 2B1g + B2g + B3g", "infrared": "4B1u + 5B2u + 5B3u", "neither Raman nor infrared": "Au"}}, "ground_state": {"method": "r²SCAN+rVV10", "program": "dft", "energy_above_hull_meV_per_atom": 13, "magnetic_order": "none"}, "notes_on_the_results": {"notes": ["In r²SCAN+rVV10 the crystal has no gap, so any laser would be in resonance.", "A separate calculation of its harmonic spectrum, by frozen waves, found no imaginary mode at its own wavevectors."]}, "run_times": {"this_property": ["r²SCAN+rVV10 finite-difference Γ-point phonons with their ground state (8 atoms, 432 k-points): 7.4 min on 16 vCPUs (Intel Xeon)."]}}